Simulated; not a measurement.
{"formula": "YPdSn3", "space_group": "Cmmm", "property": "orbital make-up of the electronic states", "method": {"name": "r²SCAN, with Löwdin's projections of the states", "program": "our DFT code", "known_error": "In our tests on 61 crystals, our DFT code and VASP agreed within 0.05 eV on a centre and 1 point on a share nine times in ten, but another choice of orbitals often changes a share by 10 to 60% of itself, and typically moves a centre by 0.1 eV, or by 0.3 for an early metal's d and 0.7 for a metal's p."}, "notes": ["Our DFT code projects the states on free atoms' orbitals, made orthogonal by Löwdin's method, and our own script averages over energy, so counts and shares are approximate.", "A shell's centre is the mean energy of the middle 80% of its filled states, over all its element's atoms, and its marks are the means around their 10% and 90% points. Its count includes its share of the bonds, so a formally empty shell has one too.", "Energies are from the Fermi level, and states are counted down to −12 eV, or −17 for Y 4d, Sn 5s and Sn 5p. A shell may have gaps between its marks, so its centre is a mean and needn't be a level. Weight in a distant band can pull a mark far out, and the centre too.", "Densities of states are of both spins, and are converged to about 5%, except beside narrow peaks and in dips. Those at the Fermi level are averaged over about 0.1 eV, so beside a steep edge they take in its tail.", "The rest of the states lies in shells that aren't named, such as most elements' outer s, or in no orbital, as between the atoms. Most metals' empty p shells aren't projected on, so their neighbours' counts and shares take in part of that weight.", "The d shell of Y is wide enough to take in part of the neighbours' states, so its weight in the filled states and at the Fermi level can be too high.", "These states are calculated without spin–orbit coupling, which would split Sn 5p.", "The remaining notes are on the crystal's structure and ground state.", "r²SCAN puts grey tin, the reference for Sn, about 0.1 eV per atom too far below white tin, the metal (against the real difference in Mehl et al., arXiv:2010.07168). So a metal's formation energy can be about 0.1 eV too high for each Sn atom, as our fit to measured intermetallics also finds, with a wide scatter. That changes its energy above the hull only where elemental Sn is a competing phase."], "values": {"filled_shells": {"Y 4d": {"electrons_per_atom": 2.0, "centre_eV": -2.2, "lower_mark_eV": -6.8, "upper_mark_eV": -0.4}, "Pd 4d": {"electrons_per_atom": 9.3, "centre_eV": -4.09, "lower_mark_eV": -5.4, "upper_mark_eV": -2.4}, "Sn 5s": {"electrons_per_atom": 1.4, "centre_eV": -8.0, "lower_mark_eV": -10.3, "upper_mark_eV": -3.2}, "Sn 5p": {"electrons_per_atom": 2.7, "centre_eV": -3.38, "lower_mark_eV": -7.5, "upper_mark_eV": -1.0}}, "states_at_the_fermi_level_per_eV_per_atom": 0.27, "mean_states_per_eV_per_atom_in_ranges_from_the_fermi_level": {"−1.5 to 0 eV": 0.41, "−0.3 to 0 eV": 0.29, "0 to 0.3 eV": 0.26, "0 to 1.5 eV": 0.44}, "shares_at_the_fermi_level_percent": {"Y 4d": 40, "Sn 5p": 39, "Pd 4d": 9, "Sn 5s": 8, "the rest": 4}, "states_at_the_fermi_level_per_eV_per_atom_of_its_element": {"Y 4d": 0.54, "Pd 4d": 0.12, "Sn 5s": 0.036, "Sn 5p": 0.17}}, "structure": {"cell": {"a": 4.544, "b": 24.497, "c": 4.439}, "sites": [["Y", "4i", 0, 0.1668, 0], ["Pd", "4j", 0, 0.3855, 0.5], ["Sn", "4i", 0, 0.4422, 0], ["Sn", "4j", 0, 0.0586, 0.5], ["Sn", "4j", 0, 0.2821, 0.5]], "relaxed_in": "r²SCAN", "starting_structure": "a guess, made by putting other elements into a known structure and scaling its cell"}, "ground_state": {"method": "r²SCAN", "program": "our DFT code", "energy_above_hull_meV_per_atom": 60, "magnetic_order": "none"}, "notes_on_the_results": {"notes": ["Within 1.5 eV of the Fermi level the density of states, per eV and atom and averaged over about 0.1 eV, is highest (0.76) at +1.40 eV. Within 1.5 eV of the Fermi level it is lowest (0.21) at +0.55 eV."]}, "run_times": {"this_property": ["Our DFT code, r²SCAN single point with density of states (10 atoms, 8×8×8 k-mesh, 15×15×15 k-mesh for the density of states): 79 s on 16 vCPUs (Intel Xeon)."]}}